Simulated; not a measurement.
{"formula": "SrCu(OH)4·H2O", "space_group": "P2/c", "property": "a calculation that gave no result", "of": {"calculation": "magnetocrystalline anisotropy", "settings": {"functional": "r2SCAN", "self-consistent": false}}, "method": {"name": "magnetocrystalline anisotropy, for the crystal as relaxed in r²SCAN+U (U = 3 eV on Cu)", "program": "dft"}, "notes": ["The remaining notes are on the crystal's structure and ground state.", "In our tests on ten oxides and oxychlorides of divalent Cu, the gap in r²SCAN with a U missed measured ones by 0.4 eV on average, and was from 1.0 too narrow to 0.4 too wide.", "r²SCAN+U can choose the wrong magnetic order, or give one to a crystal that really has none."], "caution": "The crystal's structure or ground state is in some doubt; see the notes after the results.", "structure": {"cell": {"a": 5.371, "b": 6.23, "c": 7.908, "beta": 108.05}, "sites": [["Sr", "2e", 0, 0.4512, 0.25], ["Cu", "2a", 0, 0, 0], ["O", "2f", 0.5, 0.6156, 0.25], ["O", "4g", 0.1538, 0.2793, 0.0029], ["O", "4g", 0.2822, 0.1535, 0.4438], ["H", "4g", 0.3416, 0.2679, 0.0311], ["H", "4g", 0.3715, 0.0475, 0.3953], ["H", "4g", 0.433, 0.29, 0.6457]], "relaxed_in": "r²SCAN+U (U = 3 eV on Cu)", "starting_structure": "a calculated one from the Materials Project"}, "ground_state": {"method": "r²SCAN+U", "program": "dft", "energy_above_hull_meV_per_atom": 7, "magnetic_order": "ferromagnetic", "kind_of_order_is_decided_in_this_method": false}, "notes_on_the_results": {"notes": ["The anisotropy is not settled, since second variation couldn't be solved, and self-consistent runs alone aren't made for an order of so low a symmetry. The finest k-mesh has 40 points, with a smearing of 0.05 eV.", "The remaining notes are on the crystal's structure and ground state.", "The magnetic order is undecided, since the lowest states are too close to rank with confidence.", "The gap depends on the order: in r²SCAN+U and on the same k-points, another state, with opposed spins and no net moment, has a gap that is 0.13 eV wider."]}, "run_times": {"this_calculation": ["r²SCAN single point with force-theorem magnetic anisotropy, stopped by an error (26 atoms, 40 k-points, spin-polarised): 24 s on 16 vCPUs (AMD EPYC).", "r²SCAN single point (26 atoms, 40 k-points, spin-polarised): 12 s on 16 vCPUs (AMD EPYC).", "pymatgen, Ewald sums of magnetic dipoles: 1 s on 4 vCPUs (AMD EPYC).", "Together these used 9.7 vCPU-minutes."]}}